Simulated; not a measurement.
{"formula": "BeAlSiO4(OH)", "space_group": "P2_1/c", "property": "relaxed structure and ground state", "method": {"name": "LAK", "program": "VASP 6.6.1", "in_general": "The crystal is relaxed with density functional theory in VASP, a plane-wave PAW code, using LAK, a meta-GGA functional, with spin. DFT starts from a learned potential's guess (PET-MAD or PET-OMat) where that lies near the starting structure, and from the starting structure too where the guess goes far. A few collinear magnetic orders are tried wherever a moment survives, and the relaxation keeps the starting symmetry unless such an order lowers it. All this is at 0 K, for perfectly ordered crystals, without zero-point energy, spin–orbit coupling, a Hubbard U or long-range dispersion forces. VASP gives the energies, forces and stresses, and our own optimiser moves the atoms and the cell, with the stress corrected for the finite cutoff."}, "values": {"volume_Å3_per_atom": 8.72, "density_g_per_cm3": 3.07, "formation_energy_eV_per_atom": -2.775, "band_gap_eV": 6.42, "least_direct_gap_eV": 6.55, "magnetic_order": "none"}, "structure": {"cell": {"a": 4.638, "b": 14.367, "c": 4.791, "beta": 100.33}, "sites": [["Be", "4e", 0.0434, 0.1991, 0.3252], ["Al", "4e", 0.4563, 0.5551, 0.249], ["H", "4e", 0.511, 0.2046, 0.4772], ["Si", "4e", 0.036, 0.6005, 0.6781], ["O", "4e", 0.0248, 0.6998, 0.844], ["O", "4e", 0.151, 0.623, 0.3808], ["O", "4e", 0.2633, 0.5328, 0.8815], ["O", "4e", 0.2883, 0.0531, 0.8992], ["O", "4e", 0.3798, 0.1683, 0.3402]], "relaxed_in": "LAK", "starting_structure": "a measured one from the Crystallography Open Database", "before_relaxation": {"space_group": "P2_1/c", "cell": {"a": 4.634, "b": 14.322, "c": 4.78, "beta": 100.31}, "sites": [["Be", "4e", 0.0429, 0.1994, 0.3259], ["Al", "4e", 0.4571, 0.5553, 0.2488], ["H", "4e", 0.489, 0.198, 0.437], ["Si", "4e", 0.0364, 0.6003, 0.6775], ["O", "4e", 0.0248, 0.6998, 0.8431], ["O", "4e", 0.1521, 0.623, 0.38], ["O", "4e", 0.263, 0.5324, 0.8818], ["O", "4e", 0.2887, 0.0531, 0.8994], ["O", "4e", 0.3794, 0.168, 0.3404]]}}, "measured": ["Measured at an unlisted temperature: a = 4.634 Å, b = 14.322 Å, c = 4.780 Å and β = 100.31° (Hazen et al., American Mineralogist 71, 977, 1986; COD 9001014). The relaxed volume is 0.6% larger. In the measured cell, the relaxed fractional coordinates put every atom but H within 0.01 Å of its measured place, and every H within 0.23 Å. A measured place of H is often rough, above all where it was found with X-rays, which hardly see H and put it too near the atom that it is bonded to."], "notes_on_the_results": {"notes": ["Relaxed BeAlSiO₄(OH): space group P2_1/c, 36 atoms in the primitive cell, 8.72 Å³ per atom, 3.07 g/cm³", "Neighbours: Be has 4 O (1 at 1.61, 1 at 1.63 and 2 at 1.67 Å) [BeO₄ tetrahedron, angles 105 to 114°]. Al has 6 O at 1.85 to 1.99 Å [AlO₆ octahedron, angles 80 to 99°]. H has 1 O at 0.96 Å, and faces 1 O at 2.17 Å (O–H···O 135°). Si has 4 O (1 at 1.62, 1 at 1.63 and 2 at 1.64 Å) [SiO₄ tetrahedron]. O1 has 1 Si at 1.64 Å and 2 Be at 1.67 Å. O2 has 1 Be at 1.63 Å, 1 Si at 1.64 Å and 1 Al at 1.92 Å. O3 and O4 have 1 Si at 1.62 to 1.63 Å and 2 Al at 1.85 to 1.99 Å. O5 has 1 H at 0.96 Å, 1 Be at 1.61 Å and 1 Al at 1.88 Å. The shortest Be–Si distance is 2.76 Å, Be–Be 2.81 Å, Al–Al 2.85 Å, Be–Al 3.08 Å, Al–Si 3.13 Å and Si–Si 3.34 Å.", "DFT ends in this structure both from the starting structure and from a learned potential's guess.", "Formation energy: −2.775 eV per atom, from hcp Be (space group P6_3/mmc), fcc Al (space group Fm-3m), H₂ molecules, Si (space group Fd-3m) and O₂ molecules.", "Magnetism: no moments survive from a start with parallel spins.", "Band gap (LAK): 6.42 eV, indirect, from the zone-boundary point k = (0, 0, 0.5) to Γ. The least direct gap is 6.55 eV, at Γ. Here k is in the reciprocal axes of the conventional cell."]}, "run_times": {"this_calculation": ["The learned potential PET-MAD, first guess at the structure, which DFT may not use (36 atoms): 20 s on 4 vCPUs (AMD EPYC).", "VASP, LAK single point, 2 runs (36 atoms, 16 k-points, spin-polarised, light settings): 4.0 to 4.2 min each on 4 vCPUs (AMD EPYC).", "VASP, LAK single point (36 atoms, 80 k-points): 6.2 min on 16 vCPUs (Intel Xeon).", "The learned potential PET-OMat, finite-difference Hessian to precondition DFT's relaxation, 2 runs (36 atoms): 15 s each on 4 vCPUs (AMD EPYC).", "VASP, LAK relaxation, 2 runs (36 atoms): 7.1 min (16 k-points, 6 steps) and 10 min (12 k-points, 11 steps) on 16 vCPUs.", "VASP, LAK single point with band energies (36 atoms, 30 k-points, bands at 102 k-points): 13 min on 16 vCPUs (Intel Xeon).", "Together these used 10 vCPU-hours."]}}